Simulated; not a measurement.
{"formula": "LaMnSbO", "space_group": "P4/nmm", "property": "electric field gradients and quadrupole couplings", "method": {"name": "r²SCAN", "program": "dft", "known_error": "In our tests on 74 crystals, none a known magnet or with a U, 83 quadrupole couplings lay typically 10% from the measured ones, but small ones can be far off, and in four salts with nearly degenerate d orbitals Fe's Mössbauer splittings were mostly 1.6 to 3 times too large."}, "notes": ["The gradients are for atoms at rest. Vzz is the tensor's principal value of largest size. A coupling is the size of eQVzz/h, for the isotope's tabulated quadrupole moment Q (Stone, IAEA, INDC(NDS)-0833, 2021).", "Spin–orbit coupling is left out, which can move the gradients at and beside Sb. In our tests it moved some heavy elements' by next to nothing, and Bi's in Bi₂Se₃ by over half.", "The gradients are those of the magnetic state, whose order, uneven filling of the orbitals or slight distortion can give a site a gradient or an asymmetry that the structure's symmetry forbids. Where it makes a site's atoms differ, the largest is given. An NQR line leaves out the hyperfine field of that order, which would split it.", "The remaining notes are on the crystal's structure and ground state.", "r²SCAN can choose the wrong magnetic order, or give one to a crystal that really has none."], "caution": "The crystal's structure or ground state is in some doubt; see the notes after the results.", "structure": {"origin_choice": 2, "cell": {"a": 4.246, "c": 9.614}, "sites": [["La", "2c", 0.25, 0.25, 0.3812], ["Mn", "2a", 0.75, 0.25, 0], ["Sb", "2c", 0.25, 0.25, 0.8221], ["O", "2b", 0.75, 0.25, 0.5]], "relaxed_in": "r²SCAN", "starting_structure": "a calculated one from the Materials Project"}, "values": {"sites": {"La": {"Vzz_1e21_V_per_m2": 11.5, "asymmetry": 0.0, "isotope": "139La", "quadrupole_coupling_size_MHz": 57.1, "highest_NQR_line_MHz": 12.2}, "Mn": {"Vzz_1e21_V_per_m2": 1.09, "asymmetry": 0.0, "isotope": "55Mn", "quadrupole_coupling_size_MHz": 8.72, "highest_NQR_line_MHz": 2.62}, "Sb": {"Vzz_1e21_V_per_m2": -3.08, "asymmetry": 0.0, "Vzz_axis": "along c", "isotope": "121Sb", "quadrupole_coupling_size_MHz": 40.4, "highest_NQR_line_MHz": 12.1}, "O": {"Vzz_1e21_V_per_m2": 0.101, "asymmetry": 0.0, "isotope": "17O", "quadrupole_coupling_size_MHz": 0.062, "highest_NQR_line_MHz": 0.019}}}, "ground_state": {"method": "r²SCAN", "program": "dft", "energy_above_hull_meV_per_atom": 0, "magnetic_order": "antiferromagnetic"}, "notes_on_the_results": {"notes": ["By Löwdin's projections, Sb's p orbital along the axis of Vzz holds 1.44 electrons, and the two across it 1.41 each on average. These counts move charge from anions to cations, so they compare only between sites with like neighbours, and to about 0.03 electron. In our tests an imbalance of under 0.2 electron followed the gradient poorly.", "The remaining notes are on the crystal's structure and ground state.", "Without a U, the gap in r²SCAN of a compound with moments on an open d shell can be several times too narrow."]}, "run_times": {"this_property": ["r²SCAN single point with electric field gradients (8 atoms, 216 k-points, spin-polarised): 39 s on 4 vCPUs (AMD EPYC).", "r²SCAN single point (8 atoms, 216 k-points, spin-polarised): 42 s on 4 vCPUs (AMD EPYC).", "Together these used 5.4 vCPU-minutes."]}}